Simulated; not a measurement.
{"formula": "MgO", "space_group": "Ibam", "property": "phonon spectrum", "method": {"name": "harmonic phonons by finite displacements in r²SCAN", "program": "The DFT code for the forces and phonopy 4.13 for the interpolation, with our own scripts for the force constants and sums", "known_error": "In our tests of r²SCAN on insulators without moments, the highest optical frequency at Γ, without any longitudinal shift, was typically 1.3% from the measured one (91 crystals) and the entropy at 298 K 1.2% (62), with nine in ten within about 6 and 4%, but one soft polar mode was 30% too low."}, "notes": ["The force constants are from frozen waves at 5 distinct wavevectors, on a superlattice that is at least 8 Å across.", "The LO–TO splitting is from Born charges and ε∞ found by perturbation theory with r²SCAN.", "The optical frequencies at Γ are without the shift of the longitudinal modes.", "On a superlattice under 10 Å across the displacements may be off by 5% or more, since it has few of the long waves on which they rest.", "The sums over the modes are given whether or not the crystal survives to each temperature, and leave out anharmonicity and thermal expansion.", "An instability between the calculated wavevectors could be missed, as could a weak one to a uniform strain.", "The Debye temperature is that of a Debye spectrum with the same mean frequency, and can lie far from the usual one, which rests on the sound waves.", "The dispersion's lines are in the reciprocal axes of the conventional cell, and run from Γ up to the wave that doubles the primitive cell. A point with * is interpolated, which is least sure for the lowest branches, and can make a real mode imaginary. At ζ = 0 the longitudinal modes have their shift for that direction. On a superlattice under 10 Å across, a low mode with * can be off by half or more, as one was in our test of HfVGe.", "Wavevectors q are in the reciprocal axes of the conventional cell. After ≡ comes the shortest equivalent one.", "The remaining notes are on the crystal's structure and ground state.", "The gap in r²SCAN is typically 20 to 30% too narrow, by our tests."], "values": {"has_imaginary_modes": false, "highest_frequency_cm-1": 727, "optical_frequencies_at_gamma_cm-1": [106, 114, 162, 162, 189, 191, 221, 228, 246, 269, 281, 282, 296, 310, 310, 317, 319, 332, 338, 341, 349, 353, 356, 356, 359, 372, 388, 396, 399, 400, 408, 413, 415, 422, 425, 427, 431, 447, 448, 448, 456, 460, 468, 469, 474, 480, 488, 500, 501, 504, 504, 507, 511, 514, 514, 522, 524, 528, 533, 546, 550, 553, 557, 559, 571, 580, 608, 670, 682], "highest_longitudinal_frequency_at_gamma_cm-1": 727, "frequencies_at_zone_boundary_cm-1": {"q = (0, 0, 1) ≡ (0, 1, 0)": [53, 58, 100, 100, 103, 123, 131, 174, 186, 207, 259, 259, 266, 286, 291, 303, 307, 311, 317, 322, 332, 336, 340, 345, 346, 358, 364, 372, 384, 388, 390, 392, 393, 405, 406, 409, 412, 420, 421, 444, 447, 451, 452, 453, 464, 468, 472, 474, 477, 486, 496, 498, 500, 506, 514, 517, 519, 520, 528, 530, 531, 533, 544, 558, 559, 569, 579, 580, 601, 644, 705, 720], "q = (1/2, 1/2, 0)": [69, 92, 96, 118, 124, 148, 149, 179, 189, 204, 216, 222, 248, 257, 279, 288, 312, 322, 327, 330, 338, 342, 342, 358, 362, 366, 367, 367, 377, 377, 388, 388, 394, 396, 402, 410, 415, 419, 425, 427, 432, 442, 446, 446, 458, 460, 475, 475, 484, 496, 497, 507, 512, 513, 514, 516, 519, 521, 528, 531, 533, 535, 539, 546, 557, 581, 599, 620, 637, 658, 667, 669], "q = (0, 1/2, 1/2)": [208, 208, 228, 228, 241, 241, 247, 247, 261, 261, 266, 266, 274, 274, 281, 281, 293, 293, 308, 308, 318, 318, 338, 338, 349, 349, 352, 352, 366, 366, 369, 369, 378, 378, 392, 392, 396, 396, 443, 443, 448, 448, 458, 458, 476, 476, 495, 495, 499, 499, 502, 502, 502, 502, 511, 511, 514, 514, 543, 543, 549, 549, 566, 566, 587, 587, 614, 614, 624, 624, 636, 636], "q = (1/2, 0, 1/2)": [215, 215, 248, 248, 256, 256, 258, 258, 262, 262, 264, 264, 274, 274, 278, 278, 280, 280, 283, 283, 294, 294, 305, 305, 335, 335, 369, 369, 382, 382, 389, 389, 394, 394, 411, 411, 414, 414, 420, 420, 425, 425, 449, 449, 466, 466, 468, 468, 489, 489, 496, 496, 497, 497, 516, 516, 526, 526, 535, 535, 560, 560, 593, 593, 604, 604, 619, 619, 623, 623, 637, 637]}, "dispersion_cm-1": {"(ζ, 0, 0)": {"ζ = 0": [0, 0, 0, 106, 114, 162, 162, 189, 191, 221, 228, 246, 269, 281, 282, 296, 310, 310, 317, 319, 332, 339, 341, 349, 353, 356, 356, 359, 373, 388, 396, 399, 401, 408, 413, 415, 422, 425, 427, 431, 447, 448, 453, 456, 460, 469, 470, 474, 480, 496, 500, 501, 504, 504, 511, 514, 514, 522, 522, 528, 533, 546, 550, 553, 557, 558, 571, 580, 608, 670, 682, 701], "ζ = 1/2*": [72, 81, 108, 114, 124, 149, 149, 187, 189, 191, 218, 236, 238, 246, 290, 297, 309, 321, 323, 326, 329, 339, 354, 360, 363, 365, 367, 370, 373, 376, 388, 390, 391, 392, 402, 411, 414, 421, 423, 431, 438, 438, 442, 446, 459, 461, 474, 475, 483, 495, 499, 504, 513, 514, 514, 517, 517, 518, 530, 531, 533, 535, 540, 547, 557, 583, 594, 624, 636, 657, 665, 670], "ζ = 1": [53, 58, 100, 100, 103, 123, 131, 174, 186, 207, 259, 259, 266, 286, 291, 303, 307, 311, 317, 322, 332, 336, 340, 345, 346, 358, 364, 372, 384, 388, 390, 392, 393, 405, 406, 409, 412, 420, 421, 444, 447, 451, 452, 453, 464, 468, 472, 474, 477, 486, 496, 498, 500, 506, 514, 517, 519, 520, 528, 530, 531, 533, 544, 558, 559, 569, 579, 580, 601, 644, 705, 720]}, "(0, ζ, 0)": {"ζ = 0": [0, 0, 0, 106, 114, 162, 162, 189, 191, 221, 228, 246, 269, 281, 282, 297, 310, 310, 317, 319, 332, 338, 341, 349, 353, 356, 356, 359, 373, 388, 396, 399, 400, 409, 413, 415, 422, 425, 427, 431, 447, 448, 448, 456, 463, 468, 469, 474, 480, 488, 500, 501, 504, 504, 507, 511, 514, 522, 524, 528, 533, 546, 550, 553, 557, 559, 571, 580, 608, 667, 682, 727], "ζ = 1/2*": [28, 51, 65, 82, 115, 147, 157, 184, 185, 214, 229, 262, 277, 286, 291, 294, 295, 312, 317, 331, 333, 336, 336, 341, 351, 358, 366, 372, 375, 381, 389, 395, 400, 404, 410, 413, 420, 422, 431, 436, 442, 445, 450, 462, 464, 465, 468, 474, 487, 487, 488, 501, 502, 506, 514, 514, 517, 521, 522, 530, 530, 542, 549, 557, 559, 559, 575, 579, 606, 653, 695, 724], "ζ = 1": [53, 58, 100, 100, 103, 123, 131, 174, 186, 207, 259, 259, 266, 286, 291, 303, 307, 311, 317, 322, 332, 336, 340, 345, 346, 358, 364, 372, 384, 388, 390, 392, 393, 405, 406, 409, 412, 420, 421, 444, 447, 451, 452, 453, 464, 468, 472, 474, 477, 486, 496, 498, 500, 506, 514, 517, 519, 520, 528, 530, 531, 533, 544, 558, 559, 569, 579, 580, 601, 644, 705, 720]}, "(0, 0, ζ)": {"ζ = 0": [0, 0, 0, 106, 114, 162, 162, 189, 191, 221, 228, 246, 269, 281, 282, 296, 310, 310, 317, 319, 332, 338, 341, 349, 353, 356, 356, 359, 373, 388, 396, 400, 408, 413, 415, 422, 425, 427, 431, 447, 448, 448, 456, 460, 468, 469, 474, 480, 488, 500, 501, 504, 504, 507, 511, 514, 514, 522, 524, 528, 533, 546, 550, 553, 557, 559, 571, 580, 608, 670, 682, 696], "ζ = 1/2*": [205, 211, 226, 233, 234, 239, 251, 255, 255, 256, 269, 271, 272, 273, 282, 284, 286, 290, 308, 313, 317, 319, 336, 343, 346, 346, 347, 364, 365, 365, 369, 370, 370, 379, 382, 387, 415, 416, 420, 424, 452, 461, 463, 466, 477, 477, 479, 497, 499, 501, 502, 502, 503, 504, 505, 510, 512, 525, 539, 545, 547, 549, 565, 572, 584, 588, 611, 611, 627, 630, 634, 635], "ζ = 1": [53, 58, 100, 100, 103, 123, 131, 174, 186, 207, 259, 259, 266, 286, 291, 303, 307, 311, 317, 322, 332, 336, 340, 345, 346, 358, 364, 372, 384, 388, 390, 392, 393, 405, 406, 409, 412, 420, 421, 444, 447, 451, 452, 453, 464, 468, 472, 474, 477, 486, 496, 498, 500, 506, 514, 517, 519, 520, 528, 530, 531, 533, 544, 558, 559, 569, 579, 580, 601, 644, 705, 720]}}, "density_of_states": {"bin_width_cm-1": 40, "percent_of_modes": [0, 1, 1, 2, 3, 5, 7, 9, 9, 9, 12, 10, 12, 9, 5, 3, 3, 1, 0]}, "mean_frequency_cm-1": 406, "mean_frequency_by_element_cm-1": {"Mg": 360, "O": 452}, "debye_temperature_of_the_mean_frequency_K": 779, "widest_gap_cm-1": 0, "zero_point_energy_meV_per_atom": 75.5, "vibrational_free_energy_meV_per_atom": {"50 K": 75, "100 K": 75, "200 K": 70, "298 K": 59, "600 K": -9, "1000 K": -154}, "vibrational_entropy_J_per_K_mol_atoms": {"50 K": 0.3, "100 K": 1.8, "200 K": 7.6, "298 K": 13.9, "600 K": 28.5, "1000 K": 40.5}, "isochoric_heat_capacity_J_per_K_mol_atoms": {"50 K": 0.8, "100 K": 4.3, "200 K": 13.1, "298 K": 18.1, "600 K": 22.9, "1000 K": 24.2}, "isochoric_specific_heat_at_298_K_J_per_g_K": 0.897, "mean_on_site_force_constant_N_per_m": {"Mg": 208, "O": 209}, "rms_displacement_along_one_axis_at_298_K_Å": {"Mg": 0.07, "O": 0.071}, "rms_displacement_along_one_axis_at_0_K_Å": {"Mg": 0.048, "O": 0.052}, "rms_displacement_by_axis_at_298_K_Å": {"Mg": {"a": 0.075, "b": 0.07, "c": 0.064}, "O": {"a": 0.077, "b": 0.072, "c": 0.064}}}, "measured": ["Measured on MgO (Fm-3m): Debye temperature 945 K (300 K, from elastic constants).", "Measured on MgO (Fm-3m): Debye temperature 946 K (calorimetric, low-temperature limit).", "Measured on MgO (periclase, Fm-3m): Debye temperature 936 K (from elastic constants, from room-temperature mean sound velocity).", "Measured on MgO (periclase, Fm-3m): heat capacity 8.94 cal/(mol K) (298 K).", "Measured on MgO (Fm-3m): heat capacity 37.2 J/(mol K) (300 K).", "Measured on MgO (Fm-3m): heat capacity 37.8 J/(mol K).", "Measured on MgO (rocksalt, Fm-3m): highest zone-centre phonon 396 cm⁻¹ (single crystal, 300 K, infrared spectroscopic ellipsometry).", "Measured on MgO (rocksalt, Fm-3m): highest zone-centre phonon 401 cm⁻¹ (powder, IR absorption).", "Measured on MgO (Fm-3m): standard entropy 26.95 J/(mol K), or 13.47 J/(K·mol of atoms) (298 K, microcrystal).", "Measured on MgO (periclase, Fm-3m): standard entropy 26.94 J/(mol K), or 13.47 J/(K·mol of atoms) (298 K).", "Measured on MgO (Fm-3m): standard entropy 6.4 cal/(mol K), or 13.4 J/(K·mol of atoms) (298 K, low-temperature heat capacity).", "Measured on MgO (Fm-3m): zone-centre LO phonon 21.52 THz, or 717.8 cm⁻¹.", "Measured on MgO (cubic, Fm-3m): zone-centre LO phonon 718 cm⁻¹ (298 K)."], "structure": {"cell": {"a": 6.083, "b": 21.391, "c": 4.168}, "sites": [["Mg", "8j", 0.165, 0.1282, 0], ["Mg", "8j", 0.1657, 0.2906, 0], ["Mg", "8j", 0.1671, 0.4524, 0], ["O", "8j", 0.1656, 0.8717, 0], ["O", "8j", 0.1658, 0.7094, 0], ["O", "8j", 0.1713, 0.5475, 0]], "relaxed_in": "r²SCAN", "starting_structure": "a calculated one from the Alexandria database"}, "ground_state": {"method": "r²SCAN", "program": "dft", "energy_above_hull_meV_per_atom": 91, "magnetic_order": "none"}, "notes_on_the_results": {"notes": ["The zone's boundary is listed only where a wave doubles the cell. The softest mode there has 60% of its kinetic energy on Mg and 40% on O, and moves the atoms mostly along a.", "The spectrum has no gap wider than 6 cm⁻¹.", "The remaining notes are on the crystal's structure and ground state.", "The crystal lies 91 meV per atom above another structure of this formula, a measured one (COD 9006768) in space group Fm-3m."]}, "run_times": {"this_property": ["r²SCAN single point (24 atoms, 72 k-points): 22 s on 4 vCPUs (Intel Xeon).", "r²SCAN single point, 102 runs: from 6 s (24 atoms, 72 k-points) to 52 s (48 atoms, 36 k-points) on 16 vCPUs, summing to 38 min.", "r²SCAN DFPT permittivity and Born charges with their ground state (24 atoms, 36 k-points, further k-points of its own for the field's response): 39 s on 16 vCPUs (Intel Xeon).", "phonopy, phonon spectrum and thermal properties from given force constants (24 atoms): 13 s on 4 vCPUs (AMD EPYC).", "phonopy, phonon density of states from given force constants (24 atoms): 6 s on 4 vCPUs (AMD EPYC).", "phonopy, phonon dispersion from given force constants (24 atoms): 2 s on 4 vCPUs (AMD EPYC).", "Together these used 10 vCPU-hours."]}}